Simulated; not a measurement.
{"formula": "LiAl(IO3)4", "space_group": "P-1", "property": "relaxed structure and formation energy", "method": {"name": "r²SCAN+rVV10", "program": "our DFT code", "known_error": "On layered crystals in our tests, it missed measured formation enthalpies by 0.08 eV per atom and volumes by 1.9% on average. Its competing phases and elements may have used any of our builds. Put on one zero, their energies agreed within 0.13 meV per atom in nine of ten, but about one magnetic run in fifty ended in another state."}, "notes": ["A learned potential took the relaxation's first steps, and DFT finished it. No distortion of lower symmetry was looked for, except any that an order of spins or orbitals brings, so the crystal may be unstable against one.", "The values with spin–orbit coupling rest on a further run, with no atom moved. All the others leave it out. In our tests on six compounds, our DFT code and VASP differed by 0.01 eV per atom on average in the coupling's effect on the formation energy.", "The hull is built from a list of measured and predicted phases of these elements, in the same method. Most of those were relaxed by a learned potential and then loosely by DFT, which in a few left the potential's cell as it was.", "A label such as I1 counts that element's sites, in the structure's order.", "The formation energy is relative to bcc Li, fcc Al, solid I₂ and O₂ molecules.", "Our list of phases has no other structure of this formula, so none was compared.", "The gap in r²SCAN+rVV10 is typically 20 to 30% too narrow, by our tests."], "values": {"formation_energy_eV_per_atom": -0.969, "energy_above_hull_meV_per_atom": 0, "cohesive_energy_eV_per_atom": 3.49, "band_gap_eV": 3.97, "gap_is_direct": false, "least_direct_gap_eV": 4.13, "density_g_per_cm3": 4.97, "volume_Å3_per_atom": 13.61, "magnetic_order": "none", "formation_energy_with_spin_orbit_eV_per_atom": -0.955, "band_gap_with_spin_orbit_eV": 3.9, "least_direct_gap_with_spin_orbit_eV": 4.04, "dimensions_of_bonding": 2, "is_polar": false, "nearest_neighbours_Å": {"I–O": 1.8, "Al–O": 1.89, "Li–O": 2.01}, "neighbours": {"Li": "6 O (2 at 2.01, 2 at 2.10 and 2 at 2.22 Å) [LiO₆ octahedron, uneven bonds, angles 72 to 108°]", "Al": "6 O (4 at 1.89 and 2 at 1.92 Å) [AlO₆ octahedron, angles 84 to 96°]", "I1": "3 O (1 at 1.81, 1 at 1.83 and 1 at 1.86 Å) [IO₃ trigonal pyramid]", "I2": "4 O (3 at 1.80 to 1.85 and 1 at 2.47 Å) [IO₃ trigonal pyramid]", "O1 and O3": "1 I at 1.82 to 1.86 Å, 1 Al at 1.89 to 1.92 Å and 1 Li at 2.10 to 2.22 Å", "O2": "2 I at 1.83 and 2.47 Å (140° apart)", "O4": "1 I at 1.81 Å", "O5": "1 I at 1.85 Å and 1 Al at 1.89 Å (I–O–Al 139°)", "O6": "1 I at 1.80 Å and 1 Li at 2.01 Å"}, "shortest_distances_of_other_pairs_Å": {"Li–Al": 3.12}, "lowest_mixture_of_other_formulas": [{"formula": "Al(IO3)3", "space_group": "P6_3", "share_of_atoms": 0.722, "formation_energy_eV_per_atom": -0.93, "structure_is_from": "the Materials Project"}, {"formula": "LiIO3", "space_group": "P6_3", "share_of_atoms": 0.278, "formation_energy_eV_per_atom": -1.052, "structure_is_from": "the Materials Project"}], "energy_above_that_mixture_meV_per_atom": -5}, "structure": {"cell": {"a": 4.766, "b": 6.23, "c": 8.278, "alpha": 85.79, "beta": 90, "gamma": 88.24}, "sites": [["Li", "1a", 0, 0, 0], ["Al", "1c", 0, 0.5, 0], ["I", "2i", 0.0043, 0.7882, 0.6619], ["I", "2i", 0.494, 0.7206, 0.2486], ["O", "2i", 0.1394, 0.7376, 0.872], ["O", "2i", 0.1912, 0.0384, 0.6173], ["O", "2i", 0.233, 0.2861, 0.9051], ["O", "2i", 0.2514, 0.6094, 0.5692], ["O", "2i", 0.2658, 0.5192, 0.1679], ["O", "2i", 0.3037, 0.9589, 0.1697]], "relaxed_in": "r²SCAN+rVV10", "before_relaxation": {"source": "a guess, made by putting other elements into another crystal's structure, and relaxing or resizing it with learned potentials", "space_group": "P-1", "cell": {"a": 4.803, "b": 6.271, "c": 8.347, "alpha": 84.7, "beta": 89.92, "gamma": 88.34}, "sites": [["Li", "1a", 0, 0, 0], ["Al", "1c", 0, 0.5, 0], ["I", "2i", 0.0051, 0.7945, 0.6636], ["I", "2i", 0.4948, 0.7148, 0.2468], ["O", "2i", 0.1404, 0.74, 0.8738], ["O", "2i", 0.1896, 0.0473, 0.6171], ["O", "2i", 0.2296, 0.2886, 0.906], ["O", "2i", 0.2496, 0.6152, 0.5712], ["O", "2i", 0.2665, 0.5138, 0.1671], ["O", "2i", 0.3059, 0.9563, 0.1687]]}}, "notes_on_the_results": {"notes": ["Through its 6 O, Li shares edges with 2 Al, and corners with 6 I. Through its 6 O, Al shares edges with 2 Li, and corners with 6 I. Through its 3 O, I1 shares corners with 1 Li, 1 Al and 1 I (I–O–I 140°). Through its 4 O, I2 shares corners with 2 Li, 2 Al and 1 I (I–O–I 140°).", "The strongest bonds, judged by their lengths, form layers, and the shortest contact between those is I–O at 2.64 Å.", "The relaxed crystal is itself among the listed phases, one built by analogy with a form of LiInI₄O₁₂.", "No moments survive from a start with parallel spins.", "The band gap is indirect, from a point near k = (−0.43, 0.49, 0.37) to a point near k = (−0.04, 0.16, 0.43). The least direct gap lies at a point near k = (0.4, 0.44, −0.21). Here k is in the reciprocal axes of the conventional cell."]}, "run_times": {"relaxation_and_ground_state": ["The learned potential PET-MAD, first guess at the structure, which DFT may not use (18 atoms): 16 s on 4 vCPUs (AMD EPYC).", "Our DFT code, r²SCAN+rVV10 single point (18 atoms, 36 k-points, spin-polarised): 7 s on 16 vCPUs (AMD EPYC).", "Our DFT code, r²SCAN+rVV10 single point (18 atoms, 24 k-points): 16 s on 4 vCPUs (AMD EPYC).", "Our DFT code, r²SCAN+rVV10 relaxation, 2 runs (18 atoms): 13 s (160 k-points, 2 steps) and 19 s (36 k-points, 10 steps) on 16 vCPUs (AMD EPYC).", "Our DFT code, r²SCAN+rVV10 single point with band energies, 3 runs (18 atoms, 40 k-points): from 6 s (bands at 15 k-points) to 15 s (bands at 154 k-points) on 16 vCPUs (AMD EPYC), summing to 30 s.", "Our DFT code, r²SCAN+rVV10+SOC single point with band energies (18 atoms, 24 k-points, bands at 16 k-points): 11 s on 16 vCPUs (AMD EPYC).", "Together these used 23 vCPU-minutes."]}}